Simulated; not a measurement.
{"formula": "LaNi12", "space_group": "I4/mmm", "property": "magnetic ground state among collinear orders", "method": {"name": "r²SCAN", "program": "dft", "known_error": "On metals of V to Ni other than oxides and halides in our tests, it told rightly whether a magnet has a net moment or is an antiferromagnet in 82 of 96, made strong magnets' net moments 14% too large on average, and gave moments to 13 of 22 that have no magnetic order. Its competing phases and elements may have used any of our builds. Put on one zero, their energies agreed within 0.13 meV per atom in nine of ten, but about one magnetic run in fifty ended in another state."}, "notes": ["The moments are spins alone, and a site's is that within a sphere whose radius is about 0.4 of its atom's shortest bond.", "A label such as Ni1 counts that element's sites, in the structure's order.", "Moments that are too large can reverse the polarisation's sign, as they do in iron.", "In our tests r²SCAN made most magnetic metals' net moments too large, a few by over half. A weak moment can be several times too large, and even a large one may not be real."], "caution": "Some of these results are doubtful; see the notes after them.", "values": {"magnetic_order": "ferromagnetic", "kind_of_order_is_decided_in_this_method": true, "net_moment_μB_per_formula_unit": 7.04, "magnetisation_T": 0.52, "site_moments_μB": {"La": -0.12, "Ni1": 0.65, "Ni2": 0.75, "Ni3": 0.64}, "spin_polarisation_at_fermi_level_percent": -70, "list_of_orders": [{"order": "parallel spins", "energy_meV_per_magnetic_atom": -1.6}, {"order": "spins opposed in half of the Ni2–Ni2 pairs at 2.36 Å, 1/4 of the Ni1–Ni2 pairs at 2.53 Å, none of the Ni2–Ni3 pairs at 2.54 Å and half of the Ni2–Ni2 pairs at 2.87 Å (0.3 to 0.7 μB on only 5/6 of the Ni)", "energy_meV_per_magnetic_atom": 38}, {"order": "spins opposed in none of the Ni2–Ni2 pairs at 2.36 Å, none of the Ni2–Ni3 pairs at 2.54 Å, all of the Ni3–Ni3 pairs at 2.75 Å and none of the Ni2–Ni2 pairs at 2.87 Å (0.4 to 0.7 μB on only 2/3 of the Ni)", "energy_meV_per_magnetic_atom": 38}]}, "structure": {"cell": {"a": 8.26, "c": 4.665}, "sites": [["La", "2a", 0, 0, 0], ["Ni", "8f", 0.25, 0.25, 0.25], ["Ni", "8i", 0.3573, 0, 0], ["Ni", "8j", 0.2643, 0.5, 0]], "relaxed_in": "r²SCAN", "starting_structure": "a calculated one from the Alexandria database"}, "ground_state": {"method": "r²SCAN", "program": "dft", "energy_above_hull_meV_per_atom": 59}, "notes_on_the_results": {"notes": ["By their coarse meshes of k-points, the list's energies can be several meV off.", "The polarisation is averaged over about 0.1 eV, and is negative since it favours the minority spin.", "This is the lowest state found from 22 collinear starts. The list's distances and energies, per Ni, are from rougher runs with fewer k-points, on the structure relaxed from parallel spins. With the two compared states relaxed and with the full k-points, the best other state lies 39 meV per Ni higher. The list leaves out further states, from +43 up.", "In its magnetic order, a distortion shifts atoms by up to 0.02 Å, which is averaged out in the structure that is given."]}}